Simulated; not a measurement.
{"formula": "Sr2NbVO6", "space_group": "I4/m", "property": "lattice thermal conductivity", "of": {"temperature_K": 300}, "method": {"name": "the phonons' Boltzmann equation with three-phonon, four-phonon and isotope scattering but none by spins, and wave-like tunnelling between branches, on forces from r²SCAN+U", "program": "The DFT code, phono3py 4.13 and FourPhonon 1.3, with our own scripts for the force constants", "known_error": "Our test against measurement left out runs that failed such a check."}, "notes": ["Nb and V are ordered here on sites with like surroundings, over which a real sample may mix them at random. The conductivity is the ordered model's. Scattering by disorder is left out, so the disordered alloy's may be several times lower, above all where it mixes unlike masses.", "The forces are those of the antiferromagnetic state that was calculated, at 0 K. Heat that the spins carry is left out, and so is their scattering of phonons. That scattering would lower the lattice's part, above all where the spins are disordered. In our test at 300 K, MnF₂, MnO and MnTe, and NiO and Fe₂O₃ with a U, came out at 0.7 to 1.4 times their measured conductivities, but Cr₂O₃ at 3.4 times.", "An element's sites are numbered in the order in which the structure lists them.", "Wavevectors q are in the reciprocal axes of the conventional cell.", "The remaining notes are on the crystal's structure and ground state.", "In our tests on oxides, the gap in r²SCAN with a U missed measured ones by 0.5 eV on average, and was about as often too wide as too narrow.", "r²SCAN+U can choose the wrong magnetic order, or give one to a crystal that really has none.", "With a U, an order of the d orbitals can distort a crystal far more than it really does."], "caution": "Some of these results are doubtful; see the notes after them.", "structure": {"cell": {"a": 5.546, "c": 8.082}, "sites": [["Sr", "4d", 0, 0.5, 0.25], ["Nb", "2a", 0, 0, 0], ["V", "2b", 0, 0, 0.5], ["O", "4e", 0, 0, 0.2454], ["O", "8h", 0.2149, 0.2863, 0]], "relaxed_in": "r²SCAN+U (U = 1 eV on V)", "starting_structure": "a calculated one from the Alexandria database"}, "values": {"conductivity_W_per_m_K": null}, "ground_state": {"method": "r²SCAN+U", "program": "dft", "energy_above_hull_meV_per_atom": 0, "magnetic_order": "antiferromagnetic"}, "notes_on_the_results": {"notes": ["Those differ slightly, which adds to the error of any difference between the runs, and can by itself fail a check.", "The conductivity isn't settled, since the fitted force constants miss the cubic forces by 43.4%, where the limit is 25%. That is a failure of the fit, which in a magnet or a metal can come of the electrons changing their state as the atoms move.", "The solution itself came to 5.18 W/(m K), as a mean over directions. That and the figures below may be far off, and count as no values. The force constants were fitted to the forces in 64 randomly displaced supercells, with Born charges found by perturbation theory with PBEsol+U, on the crystal as relaxed in that, with a U of 2.4 eV on V.", "By direction, the solution came to 4.99 W/(m K) in the plane of a and b, and 5.56 along c.", "The heat capacity is 2.68 MJ/(m³ K). In displacements as large as classical thermal motion's, the cubic forces are 16% of the harmonic ones. The strongest bonds set that figure, which says little of a loosely held atom. Over all the modes, most of which carry little heat, the phonons' widths are on average 2.5% of their frequencies. Four-phonon collisions make 12% of the scattering of those that carry the heat.", "Half of the heat is carried by phonons below 100 cm⁻¹, and nine tenths below 336, in a spectrum that reaches 797. Half is carried by free paths of over 5.6 nm, in modes that hold 3.5% of the heat capacity. Half is carried by phonons that are faster than 3.1 km/s, and half by those that live longer than 2.9 ps. These medians follow whichever modes still carry the heat, so more scattering can raise them.", "By frequency, in steps of 50 cm⁻¹ from zero, the shares of the heat are 21, 28, 10, 17, 6, 5, 5, 3 and 2%, with 3% above 450. By branch, counted from the lowest at each wavevector, the first 6 carry 17, 18, 15, 4, 2 and 2%, and the other 24 together 43%.", "These are the 8 modes with the largest shares of the heat on this mesh of 810 wavevectors, each with its number of equivalent wavevectors, its frequency, speed and lifetime, and their joint share: branch 3 at q = (0, 0, 1/5), ×2, 56 cm⁻¹, 6.3 km/s, 26 ps, 4.0%; branch 3 at q = (1/9, 0, 0), ×4, 48 cm⁻¹, 7.0 km/s, 11 ps, 3.1%; branch 3 at q = (1/9, 0, 1/5), ×8, 71 cm⁻¹, 6.0 km/s, 7.1 ps, 3.1%; branch 1 at q = (1/9, 0, 0), ×4, 25 cm⁻¹, 3.7 km/s, 35 ps, 2.8%; branch 2 at q = (1/9, 0, 0), ×4, 29 cm⁻¹, 4.2 km/s, 26 ps, 2.7%; branch 2 at q = (1/9, 0, 1/5), ×8, 43 cm⁻¹, 3.8 km/s, 15 ps, 2.6%; branch 1 at q = (1/9, 0, 1/5), ×8, 41 cm⁻¹, 3.4 km/s, 18 ps, 2.5%; branch 2 at q = (0, 0, 1/5), ×2, 33 cm⁻¹, 3.9 km/s, 27 ps, 1.6%. The modes nearest Γ also stand for the longer waves that the mesh misses, so their shares, and those of the lowest frequencies, depend on the mesh.", "It would be 15% higher without four-phonon scattering, the same with one isotope of each element, and 1% lower by relaxation times, which treat every collision as resisting the flow. Tunnelling between modes gives 10% of it, or 0.51 W/(m K), which is left out of the shares of the heat above. Our own correction for the longest sound waves, which phono3py's mesh samples poorly, gives 11% of the conductivity. In grains of 100 nm, whose walls scatter every phonon, it is 4.25 W/(m K), or 82% as much. That includes 0.52 W/(m K) of tunnelling, which was calculated again with the walls' scattering added to the modes' widths. Of the heat in those grains, tunnelling aside, half is carried below 150 cm⁻¹ and nine tenths below 353, and the lowest three branches carry 40%. Tunnelling isn't calculated again for the mean values without four-phonon scattering and with one isotope of each element, but is held at 0.51 W/(m K).", "By the fitted force constants, the lowest optical mode at Γ is 69 cm⁻¹, with 94% of its kinetic energy on O (51% on O1 and 44% on O2); and the lowest mode of the waves that double the cell, at q = (1/2, 1/2, 0), is 69 cm⁻¹, with 63% of its kinetic energy on O (33% on O2 and 31% on O1) and 37% on Sr. A mode can be low because its atoms are heavy, so these shares needn't show which atom is held most loosely.", "A separate calculation of its harmonic spectrum, by frozen waves, found no imaginary mode at its own wavevectors.", "The remaining notes are on the crystal's structure and ground state.", "The crystal's relaxation began in space group C2/m with 10 atoms in the primitive cell, and ended within 0.03 Å of the higher symmetry of space group I4/m.", "Against the structure on which the magnetic orders were first compared, the lowest one's relaxation strains the crystal by up to 1.7% and shifts atoms by up to 0.21 Å."]}, "run_times": {"this_property": ["Drawing of randomly displaced supercells: 2 s on 4 vCPUs (AMD EPYC).", "r²SCAN+U single point, with its SCF unconverged, 8 runs (spin-polarised): from 12 min (80 atoms, 12 k-points) to 32 min (100 atoms, 15 k-points) on 16 vCPUs (AMD EPYC), summing to 3.1 h.", "r²SCAN+U single point, 8 runs (spin-polarised): from 15 min (100 atoms, 2×2×2 k-mesh) to 80 min (100 atoms, 12 k-points) on 32 vCPUs, summing to 5.4 h.", "r²SCAN+U single point, 60 runs (spin-polarised): from 1.7 min (60 atoms, 12 k-points) to 16 min (100 atoms, 18 k-points) on 16 vCPUs, summing to 5.5 h.", "PBEsol+U single point, 4 runs (20 atoms, spin-polarised): from 9 s (24 k-points, light settings) to 18 s (36 k-points) on 4 vCPUs (AMD EPYC), summing to 52 s.", "PBEsol+U single point (20 atoms, 192 k-points, spin-polarised): 30 s on 16 vCPUs (AMD EPYC).", "PBEsol+U search for the lowest filling of the orbitals, 2 runs (20 atoms, 12 k-points, spin-polarised, light settings): 7 to 50 s each on 4 vCPUs (AMD EPYC).", "PBEsol+U relaxation, 2 runs (20 atoms, spin-polarised): 23 s (150 k-points, 2 steps) and 37 s (72 k-points, 11 steps) on 16 vCPUs (AMD EPYC).", "PBEsol+U single point with band energies, 2 runs (20 atoms, 150 k-points, spin-polarised): 26 s (bands at 275 k-points) and 28 s (bands at 74 k-points) on 16 vCPUs (AMD EPYC).", "PBEsol+U DFPT permittivity and Born charges with their ground state (20 atoms, 150 k-points, further k-points of its own for the field's response, spin-polarised): 4.2 min on 16 vCPUs (AMD EPYC).", "phono3py and FourPhonon, phonon Boltzmann transport with three-phonon scattering and randomly sampled four-phonon processes, after a fit of force constants to given forces (10 atoms, 810 three-phonon q-points): 4.0 min on 16 vCPUs (AMD EPYC).", "Together these used 315 vCPU-hours."]}}